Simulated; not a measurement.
{"formula": "AcCuS2", "space_group": "P2_1/c", "property": "orbital make-up of the electronic states", "method": {"name": "r²SCAN, with Löwdin's projections of the states", "program": "our DFT code", "known_error": "In our tests on 61 crystals, our DFT code and VASP agreed within 0.05 eV on a centre and 1 point on a share nine times in ten, but another choice of orbitals often changes a share by 10 to 60% of itself, and typically moves a centre by 0.1 eV, or by 0.3 for an early metal's d and 0.7 for a metal's p."}, "notes": ["Our DFT code projects the states on free atoms' orbitals, made orthogonal by Löwdin's method, and our own script averages over energy, so counts and shares are approximate.", "A shell's centre is the mean energy of the middle 80% of its filled states, over all its element's atoms, and its marks are the means around their 10% and 90% points. Its count includes its share of the bonds, so a formally empty shell has one too.", "Energies are from the valence-band top, and states are counted down to −12 eV, or −17 for Ac 6d and S 3p. A shell may have gaps between its marks, so its centre is a mean and needn't be a level. Weight in a distant band can pull a mark far out, and the centre too.", "The shares of the highest filled and the lowest empty state are means over any states that are degenerate with them. Those within 0.3 eV can differ, since a flatter band nearby can outweigh that state.", "The rest of the states lies in shells that aren't named, such as most elements' outer s, or in no orbital, as between the atoms. Most metals' empty p shells aren't projected on, so their neighbours' counts and shares take in part of that weight.", "The d shell of Ac is wide enough to take in part of the neighbours' states, so its weight in the filled states can be too high.", "The f shell of Ac is empty in the free atom, so its count is mixed in from other states, and its weight in the filled states depends much on the projection.", "r²SCAN puts the empty f levels of Ac too low, so their share of the lowest empty states can be too high.", "The values leave out spin–orbit coupling.", "The remaining notes are on the crystal's structure and ground state.", "r²SCAN puts Cu's and Ag's filled d levels too high, so such a compound's gap is typically 0.6 to 1.1 eV too narrow, and can close."], "caution": "The crystal's structure or ground state is in some doubt; see the notes after the results.", "values": {"filled_shells": {"Cu 3d": {"electrons_per_atom": 9.7, "centre_eV": -2.03, "lower_mark_eV": -3.7, "upper_mark_eV": -0.9}, "Ac 6d": {"electrons_per_atom": 1.8, "centre_eV": null, "lower_mark_eV": null, "upper_mark_eV": -1.3}, "Ac 5f": {"electrons_per_atom": 0.4, "centre_eV": -2.57, "lower_mark_eV": -4.7, "upper_mark_eV": -0.7}, "S 3p": {"electrons_per_atom": 4.7, "centre_eV": -3.15, "lower_mark_eV": -4.8, "upper_mark_eV": -1.0}}, "shares_within_0.3_eV_of_the_valence_band_top_percent": {"S 3p": 49, "Cu 3d": 41, "Ac 5f": 4, "Ac 6d": 3, "the rest": 3}, "shares_within_0.3_eV_of_the_conduction_band_bottom_percent": {"Ac 6d": 49, "S 3p": 7, "Ac 5f": 6, "Cu 3d": 5, "the rest": 33}, "shares_of_the_highest_filled_state_percent": {"S 3p": 54, "Cu 3d": 38, "Ac 5f": 3, "Ac 6d": 2, "the rest": 3}, "shares_of_the_lowest_empty_state_percent": {"Ac 6d": 46, "Cu 3d": 7, "S 3p": 4, "Ac 5f": 4, "the rest": 39}}, "structure": {"cell": {"a": 6.827, "b": 7.712, "c": 7.304, "beta": 98.22}, "sites": [["Cu", "4e", 0.0745, 0.2177, 0.4723], ["Ac", "4e", 0.3144, 0.551, 0.7073], ["S", "4e", 0.077, 0.6436, 0.3141], ["S", "4e", 0.41, 0.2308, 0.493]], "relaxed_in": "r²SCAN", "starting_structure": "a calculated one from the Alexandria database"}, "ground_state": {"method": "r²SCAN", "program": "our DFT code", "energy_above_hull_meV_per_atom": 17, "magnetic_order": "none"}, "notes_on_the_results": {"notes": ["Part of Ac 6d lies far down, among the s bands, which pull its lower mark down to −12.9 eV, and can pull its centre too, which comes out at −4.59 eV, so neither is given as a value.", "The remaining notes are on the crystal's structure and ground state.", "The crystal lies 17 meV per atom above another structure of this formula, one from our own calculations in space group Pnma."]}, "run_times": {"this_property": ["Our DFT code, r²SCAN single point with density of states (16 atoms, 4×4×4 k-mesh, 8×8×8 k-mesh for the density of states): 90 s on 16 vCPUs (Intel Xeon)."]}}